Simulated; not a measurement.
{"formula": "Au6Zn2In", "space_group": "C2/m", "property": "orbital make-up of the electronic states", "method": {"name": "r²SCAN, with Löwdin's projections of the states", "program": "our DFT code", "known_error": "In our tests on 61 crystals, our DFT code and VASP agreed within 0.05 eV on a centre and 1 point on a share nine times in ten, but another choice of orbitals often changes a share by 10 to 60% of itself, and typically moves a centre by 0.1 eV, or by 0.3 for an early metal's d and 0.7 for a metal's p."}, "notes": ["Our DFT code projects the states on free atoms' orbitals, made orthogonal by Löwdin's method, and our own script averages over energy, so counts and shares are approximate.", "A shell's centre is the mean energy of the middle 80% of its filled states, over all its element's atoms, and its marks are the means around their 10% and 90% points. Its count includes its share of the bonds, so a formally empty shell has one too.", "In our tests against measurement (in arXiv:1505.05245 and arXiv:2007.11150), r²SCAN put the d states of Zn and Cd 1.6 to 3.2 eV too high.", "Energies are from the Fermi level, and states are counted down to −12 eV, or −17 for Zn 3d, In 5s and In 5p. A shell may have gaps between its marks, so its centre is a mean and needn't be a level. Weight in a distant band can pull a mark far out, and the centre too.", "Densities of states are of both spins, and are converged to about 5%, except beside narrow peaks and in dips. Those at the Fermi level are averaged over about 0.1 eV, so beside a steep edge they take in its tail.", "These states are calculated without spin–orbit coupling, which would split Au 5d and In 5p."], "caution": "Some of these results are doubtful; see the notes after them.", "values": {"filled_shells": {"Au 5d": {"electrons_per_atom": 9.7, "centre_eV": -4.71, "lower_mark_eV": -6.5, "upper_mark_eV": -3.0}, "Zn 3d": {"electrons_per_atom": 10.0, "centre_eV": -7.68, "lower_mark_eV": -8.0, "upper_mark_eV": -6.6}, "In 5s": {"electrons_per_atom": 1.4, "centre_eV": -5.97, "lower_mark_eV": -9.1, "upper_mark_eV": -1.0}, "In 5p": {"electrons_per_atom": 2.6, "centre_eV": -4.01, "lower_mark_eV": -7.6, "upper_mark_eV": -0.7}}, "states_at_the_fermi_level_per_eV_per_atom": 0.27, "mean_states_per_eV_per_atom_in_ranges_from_the_fermi_level": {"−1.5 to 0 eV": 0.29, "−0.3 to 0 eV": 0.28, "0 to 0.3 eV": 0.26, "0 to 1.5 eV": 0.24}, "shares_at_the_fermi_level_percent": {"Au 5d": 18, "In 5p": 15, "In 5s": 6, "the rest": 61}, "states_at_the_fermi_level_per_eV_per_atom_of_its_element": {"Au 5d": 0.072, "Zn 3d": 0.006, "In 5s": 0.15, "In 5p": 0.38}}, "structure": {"cell": {"a": 4.659, "b": 14.323, "c": 5.278, "beta": 116.31}, "sites": [["Au", "4i", 0.3346, 0, 0.1726], ["Au", "8j", 0.1515, 0.3216, 0.3006], ["Zn", "4g", 0, 0.159, 0], ["In", "2c", 0, 0, 0.5]], "relaxed_in": "r²SCAN", "starting_structure": "a calculated one from the Alexandria database"}, "ground_state": {"method": "r²SCAN", "program": "our DFT code", "energy_above_hull_meV_per_atom": 32, "magnetic_order": "none"}, "notes_on_the_results": {"notes": ["Within 1.5 eV of the Fermi level the density of states, per eV and atom and averaged over about 0.1 eV, is highest (0.29) at −0.85 eV. Within 1.5 eV of the Fermi level it is lowest (0.22) at +0.90 eV.", "The rest of the states lies in shells that aren't named, such as most elements' outer s, or in no orbital, as between the atoms. At the Fermi level it is so large that the named shells are a poor description. Most metals' empty p shells aren't projected on, so their neighbours' counts and shares take in part of that weight."]}, "run_times": {"this_property": ["Our DFT code, r²SCAN single point with density of states (9 atoms, 648 k-points, 3,584-point k-mesh for the density of states): 57 s on 16 vCPUs (AMD EPYC)."]}}